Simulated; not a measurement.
{"formula": "BiSc4N3", "space_group": "P6_3/mmc", "property": "orbital make-up of the electronic states", "method": {"name": "r²SCAN, with Löwdin's projections of the states", "program": "our DFT code", "known_error": "In our tests on 61 crystals, our DFT code and VASP agreed within 0.05 eV on a centre and 1 point on a share nine times in ten, but another choice of orbitals often changes a share by 10 to 60% of itself, and typically moves a centre by 0.1 eV, or by 0.3 for an early metal's d and 0.7 for a metal's p."}, "notes": ["Our DFT code projects the states on free atoms' orbitals, made orthogonal by Löwdin's method, and our own script averages over energy, so counts and shares are approximate.", "A shell's centre is the mean energy of the middle 80% of its filled states, over all its element's atoms, and its marks are the means around their 10% and 90% points. Its count includes its share of the bonds, so a formally empty shell has one too.", "What a shell has below the lowest energy that is counted, as in the 2s bands of N, O and F, is left out, so its count can be short.", "Energies are from the Fermi level, and states are counted down to −12 eV, or −17 for Bi 6s. A shell may have gaps between its marks, so its centre is a mean and needn't be a level. Weight in a distant band can pull a mark far out, and the centre too.", "Densities of states are of both spins, and are converged to about 5%, except beside narrow peaks and in dips. Those at the Fermi level are averaged over about 0.1 eV, so beside a steep edge they take in its tail.", "The rest of the states lies in shells that aren't named, such as most elements' outer s, or in no orbital, as between the atoms. Most metals' empty p shells aren't projected on, so their neighbours' counts and shares take in part of that weight.", "The d shell of Sc is wide enough to take in part of the neighbours' states, so its weight in the filled states and at the Fermi level can be too high.", "These states are calculated without spin–orbit coupling, which would split Bi 6p."], "structure": {"cell": {"a": 3.29, "c": 24.585}, "sites": [["Bi", "2c", "1/3", "2/3", 0.25], ["Sc", "4e", 0, 0, 0.15], ["Sc", "4f", "1/3", "2/3", 0.05], ["N", "2a", 0, 0, 0], ["N", "4f", "1/3", "2/3", 0.6072]], "relaxed_in": "r²SCAN", "starting_structure": "a calculated one from the Open Quantum Materials Database"}, "values": {"filled_shells": {"Bi 6s": {"electrons_per_atom": 1.7, "centre_eV": -12.0, "lower_mark_eV": -14.0, "upper_mark_eV": -7.3}, "Bi 6p": {"electrons_per_atom": 3.4, "centre_eV": -3.83, "lower_mark_eV": -6.0, "upper_mark_eV": -1.3}, "Sc 3d": {"electrons_per_atom": 1.6, "centre_eV": -3.54, "lower_mark_eV": -5.5, "upper_mark_eV": -0.4}, "N 2p": {"electrons_per_atom": 4.2, "centre_eV": -4.29, "lower_mark_eV": -5.6, "upper_mark_eV": -3.3}}, "states_at_the_fermi_level_per_eV_per_atom": 0.32, "mean_states_per_eV_per_atom_in_ranges_from_the_fermi_level": {"−1.5 to 0 eV": 0.16, "−0.3 to 0 eV": 0.29, "0 to 0.3 eV": 0.35, "0 to 1.5 eV": 0.54}, "shares_at_the_fermi_level_percent": {"Sc 3d": 78, "Bi 6p": 12, "N 2p": 5, "Bi 6s": 1, "the rest": 4}, "states_at_the_fermi_level_per_eV_per_atom_of_its_element": {"Bi 6s": 0.017, "Bi 6p": 0.31, "Sc 3d": 0.5, "N 2p": 0.039}}, "ground_state": {"method": "r²SCAN", "program": "our DFT code", "energy_above_hull_meV_per_atom": 129, "magnetic_order": "none"}, "notes_on_the_results": {"notes": ["Within 1.5 eV of the Fermi level the density of states, per eV and atom and averaged over about 0.1 eV, is highest (0.75) at +1.10 eV. Within 1.5 eV of the Fermi level it is lowest (0.057) at the lower end of that range."]}, "run_times": {"this_property": ["Our DFT code, r²SCAN single point with density of states (16 atoms, 432 k-points, 1,587-point k-mesh for the density of states): 26 s on 16 vCPUs (AMD EPYC)."]}}